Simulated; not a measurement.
{"property": "capture of carriers at a defect's level", "host": "wurtzite AlN", "formula": "AlN", "space_group": "P6_3mc", "defect": "B on a site of Al next to Zr on a site of Al", "symbol": "B_Al–Zr_Al", "level": "(0/-1)", "series": ["Capture at the levels of B_Al–Zr_Al in wurtzite AlN", "Capture at the (0/-1) level of B_Al in wurtzite AlN, alone and with a neighbouring defect", "Capture at the (0/-1) level of Zr_Al in wurtzite AlN, alone and with a neighbouring defect"], "method": "Every value is calculated by DFT, and not measured, in our plane-wave PAW DFT code. Each is under its method's name: the screened hybrid HSE06; DD-r²SCAN, which is r²SCAN with a share of 1/ε∞ = 0.236 of unscreened exact exchange; the middle-range hybrid HISS; or plain r²SCAN, whose gap is too narrow. The cell has 160 sites, on r²SCAN's lattice, with one mean-value k-point and smooth cutoffs centred on 480 eV (HSE06 and HISS) and 510 eV (DD-r²SCAN and r²SCAN). Each charge's start came from a search of many sites, shapes and spins in r²SCAN and HSE06, on an earlier build. HSE06 relaxed those starts. To find two states that a downhill path joins, one charge's structure is then given the other charge and relaxed. Each method relaxed both states at those spins, and followed each along the line through the minima, with closed shells kept unpolarised. Lower electronic states were searched for at both minima's structures, and not at the other points. The points take a looser SCF tolerance than the default, which moved a test's energy by under 0.2 meV. Where the carrier leaves its orbital on the defect, the difference of the two curves is extended as a straight line. Levels have Kumagai and Oba's correction (Phys. Rev. B 89, 195205), and count from that method's own band edges. The ions beyond the cell are added, as a second vibration that a point charge displaces, to the relaxation energies, Huang–Rhys factors, light, barriers and cross-sections. Cross-sections follow Alkauskas, Yan and Van de Walle (Phys. Rev. B 90, 075202), on each method's anharmonic curves. All take HSE06's electron–phonon coupling with the bands within 26 meV of the edge, uncorrected for the cell's charge, and a point charge's Sommerfeld factor at HSE06's harmonic mean mass. That analysis is by our own code. There is no spin–orbit coupling, dispersion term, vibrational entropy or narrowing of the gap by vibrations.", "lab_check": {"result": "This kind missed most of the marks that were set before it was compared with measurements. Only its levels passed. The figures are HSE06's, mostly for Si, Ge and GaN, and no gate oxide or silicon nitride was checked.", "levels": "Passed in HSE06 and DD-r²SCAN, and missed in the other two. 55 of 57 were found, and missed by 0.13 eV on average (10% of the gap), and by up to 0.67. DD-r²SCAN's missed by 0.13, HISS's by 0.18 and r²SCAN's by 0.28. Differences within a host missed by 0.14 eV, which is 90% of their mean size, though those over 0.2 eV had the right sign in 93% of pairs. The only three in oxides (Ga₂O₃ and ZnO) were all about 0.4 eV too shallow (34 to 71% of their depth). HSE06's gaps of GaN and AlN are 8% too narrow, and the other hybrids' 5 to 16% too wide. Oxides' gaps may be further off.", "relaxation_energies": "Missed. 20 were too large by 0.17 eV on average (53% of the measured mean), as an offset and not a factor, and the other hybrids' were larger still. In GaN about 0.07 eV of that comes from how the measured ones are defined. Changes within a host were good to 28%, and those over 0.1 eV had the right sign in 96% of pairs. Ten phonon energies were 37% too low, largely as they leave out the ions beyond the cell.", "light": "Missed. All 16 energies were too low, by 0.45 eV on average (17%; DD-r²SCAN's missed by 12% and HISS's by 11%) and by up to 1.3 in ZnO, though changes over 0.2 eV within a host all had the right sign. Ten widths in GaN were within 11% on average, but their order was unreliable.", "cross_sections": "Missed badly. 30 of 44 got a value. The 16 that release under three times their relaxation energy were off by a median factor of 10, and by up to 10⁵. The other 14 were off by a median factor of about 6,000, and by up to 10¹⁰ or more, nearly all too low, as were all 7 at attractive centres.", "barriers": "Missed. The cross-sections' own had a value for only 11, which missed by 0.02 eV on average, or as much as their size. Of the 16 classical barriers on the curves, 8 were under 0.1 eV, and the rest were 0.12 to 2.3 eV. So a high barrier or a small cross-section here doesn't show that the real capture is slow."}, "known_error": "A random sample, of 69 levels of 25 defects, was repeated in HSE06 in a cell about twice as large, at one k-point. In gaps over 2 eV the levels moved by 0.3% of the gap on average, the relaxation energies by 1.5% of their mean and the barriers by 5% of theirs. In narrower gaps those were 1.3%, 7% and 27%, the last mostly in a few cases. Cross-sections typically moved under twofold, but at worst by over 10⁵ (in Ge). By the later, fuller set of those repeats, about one in nine distances between the minima, and one in seven Huang–Rhys factors, moved by 10% or more. Searching 26 crossings in all coordinates changed their barriers by about 20% of their mean, and lowered 5 by over 0.1 eV. In a small cell, VASP's HSE06 repeated 172 sums of the two relaxation energies to 0.3% of their mean in the wider gaps, and to 0.5% in the narrower. In one more it ended in another electronic state, and was 55% higher. A barrier that rests on an extended curve is rough. Searching 61 defects again, with three times the random moves, found a lower state at 7 of their 183 stable charges (4%).", "definitions": "Q is the mass-weighted distance along the straight line from the higher charge's minimum (x = 0) to the lower's (x = 1). A charge's relaxation energy is its energy at the other's structure above its own minimum. Its phonon energy is from the cell's curvature along Q about that minimum, and its Huang–Rhys factor counts the phonons in its relaxation. A barrier on the curves is the least classical energy at which the two states meet, with the carrier at its band's edge. Tunnelling or a crossing off the line can make a real activation energy far lower, and a repulsive centre's field adds to it. Marcus's is (released − λ)²/4λ, for the mean relaxation energy λ, where the two are within twofold. A capture is inverted if it releases more than the final charge's relaxation energy. Light's energies are vertical ones, between the level and that band's edge. They're given where they lie in the gap and both charges keep the carrier on the defect, and don't show that it glows. A width is at half height, for a Gaussian. It takes one vibration along the line for all those in the cell, and so is narrower than they would give wherever soft and stiff ones both take part. A cross-section is for direct capture by many phonons alone, into one final structure, and is the coefficient over √(3kT/m), with the density-of-states mass. It leaves out capture through excited or hydrogen-like states, other vibrations, Auger capture and light, so a real one can be far larger. The carrier is taken to be in its band, though many oxides trap holes by themselves. A host's atom between the sites, with an empty site beside it, has sometimes just swung aside by about 1 Å, with its bonds whole. A small v is a vacancy.", "band_gap_eV": {"HSE06": 5.59, "DD-r²SCAN": 6.65, "HISS": 6.62, "r²SCAN": 4.91}, "level_above_valence_band_eV": {"HSE06": 5.02, "DD-r²SCAN": 5.52, "HISS": 5.6, "r²SCAN": 4.4}, "distance_between_the_minima_u½Å": {"HSE06": 1.8, "DD-r²SCAN": 1.89, "HISS": 1.84, "r²SCAN": 1.81}, "longest_move_of_an_atom_Å": {"HSE06": 0.14, "DD-r²SCAN": 0.15, "HISS": 0.15, "r²SCAN": 0.14}, "part_of_each_relaxation_energy_from_ions_beyond_the_cell_eV": 0.2, "states": [{"charge": 0, "net_spin_μB": 1, "structure_in_HSE06": "One B lies 0.53 Å from a 4-fold site of Al, with 3 N at 1.48 to 1.54 Å. One Zr lies 0.38 Å from a 4-fold site of Al, with 5 N at 2.04 to 2.60 Å. Those two atoms are 3.02 Å apart.", "relaxation_energy_eV": {"HSE06": 0.8, "DD-r²SCAN": 0.88, "HISS": 0.88, "r²SCAN": 0.8}, "phonon_energy_meV": {"HSE06": 40, "DD-r²SCAN": 41, "HISS": 42, "r²SCAN": 41}, "Huang_Rhys_factor": {"HSE06": 17.0, "DD-r²SCAN": 18.0, "HISS": 18.0, "r²SCAN": 17.0}}, {"charge": -1, "net_spin_μB": 2, "structure_in_HSE06": "One B lies 0.57 Å from a 4-fold site of Al, with 3 N at 1.44 to 1.54 Å. One Zr lies 0.45 Å from a 4-fold site of Al, with 5 N at 2.13 to 2.60 Å. Those two atoms are 2.98 Å apart.", "relaxation_energy_eV": {"HSE06": 0.73, "DD-r²SCAN": 0.81, "HISS": 0.78, "r²SCAN": 0.75}, "phonon_energy_meV": {"HSE06": 39, "DD-r²SCAN": 40, "HISS": 39, "r²SCAN": 39}, "Huang_Rhys_factor": {"HSE06": 15.0, "DD-r²SCAN": 17.0, "HISS": 17.0, "r²SCAN": 16.0}}], "electron_capture": {"reaction": "B_Al–Zr_Al(0) + e⁻ → B_Al–Zr_Al(-1)", "centre": "neutral", "energy_released_eV": {"HSE06": 0.57, "DD-r²SCAN": 1.13, "HISS": 1.01, "r²SCAN": 0.51}, "barrier_on_the_curves_eV": {"HSE06": 0.01, "DD-r²SCAN": 0.04, "HISS": 0.02, "r²SCAN": 0.02}, "Marcus's_barrier_eV": {"HSE06": 0.01, "DD-r²SCAN": 0.02, "HISS": 0.01, "r²SCAN": 0.02}, "emitted_light_eV": {"DD-r²SCAN": 0.31, "HISS": 0.23}, "absorbed_light_that_frees_the_carrier_eV": {"HSE06": 1.37, "DD-r²SCAN": 2.0, "HISS": 1.89, "r²SCAN": 1.31}, "direct_multiphonon_cross_section_at_300_K_cm²": {"HSE06": 4.6e-16, "DD-r²SCAN": 3.2e-16, "HISS": 4.4e-16, "r²SCAN": 2.9e-16}, "its_range_among_the_hybrids_in_decades": 0.2, "in_HSE06": {"coupling_eV_per_u½Å": 0.012, "coupling_taken_at": "B_Al–Zr_Al(-1)", "Sommerfeld_factor_at_300_K": 1.0, "coefficient_at_300_K_cm³_per_s": 9.8e-09, "cross_section_cm²": {"150 K": 7.2e-16, "450 K": 3.4e-16}, "its_activation_energy_near_300_K_eV": -0.02}}, "hole_capture": {"reaction": "B_Al–Zr_Al(-1) + h⁺ → B_Al–Zr_Al(0)", "centre": "attractive", "energy_released_eV": {"HSE06": 5.02, "DD-r²SCAN": 5.52, "HISS": 5.6, "r²SCAN": 4.4}, "barrier_on_the_curves_eV": {"HSE06": "over 2.5", "DD-r²SCAN": "over 2.5", "HISS": "over 2.5", "r²SCAN": "over 2.5"}, "Marcus's_barrier_eV": {"HSE06": "over 2.5", "DD-r²SCAN": "over 2.5", "HISS": "over 2.5", "r²SCAN": "over 2.5"}, "emitted_light_eV": {"HSE06": 4.22, "DD-r²SCAN": 4.64, "HISS": 4.72, "r²SCAN": 3.6}, "its_width_at_0_K_eV": {"HSE06": 0.5, "DD-r²SCAN": 0.52, "HISS": 0.53, "r²SCAN": 0.49}, "absorbed_light_that_frees_the_carrier_eV": {"DD-r²SCAN": 6.34, "HISS": 6.39}, "doubts_on_the_cross_section": "In HSE06 the capture releases over three times its relaxation energy, where one vibration gives far too little, and other routes usually take over. An attractive centre often captures much faster through its hydrogen-like states.", "direct_multiphonon_cross_section_at_300_K_cm²": {"HSE06": "under 1e-24", "DD-r²SCAN": "under 1e-24", "HISS": "under 1e-24", "r²SCAN": "under 1e-24"}, "in_HSE06": {"coupling_eV_per_u½Å": 0.0099, "coupling_taken_at": "B_Al–Zr_Al(0)", "Sommerfeld_factor_at_300_K": 16.0}}, "agreement_between_methods": {"the_level_lies": {"in the gap's upper half": "HSE06, DD-r²SCAN, HISS and r²SCAN"}, "the_lower_barrier_on_the_curves_is": {"the electron's": "HSE06, DD-r²SCAN, HISS and r²SCAN"}, "the_electron's_capture_is": {"not inverted": "HSE06 and r²SCAN", "inverted": "DD-r²SCAN and HISS"}, "the_hole's_capture_is": {"inverted": "HSE06, DD-r²SCAN, HISS and r²SCAN"}, "range_of_λ_among_the_hybrids_as_percent_of_its_mean": 10}, "atoms_in_HSE06": {"orbital_that_takes_the_carrier": "By Löwdin's projections at x = 0.5 and one k-point, which can make like atoms differ, it has 64% on Zr1 (mostly d), and 3% on the half of the atoms that is furthest from the defect.", "bonds_and_near_distances_that_change_most_Å_from_0_to_-1": ["N6–Zr1 2.284 → 2.403", "N4–Zr1 2.039 → 2.143", "Al2–N8 1.916 → 1.959", "Al1–N7 1.865 → 1.904", "Al3–N6 1.867 → 1.829", "N5–Zr1 2.101 → 2.138"], "columns": "atom | place at x = 0, in Å from the defect's middle | move to x = 1, in Å | moments at x = 0 and 1, in μB | Bader charges likewise", "nearest_atoms": ["B1 | -0.94 0.59 -1.02 | -0.04 0.01 -0.06 | 0.01 0.02 | 2.23 2.23", "Zr1 | 0.94 -0.59 1.02 | -0.08 0.11 -0.03 | 0.59 0.96 | 2.00 1.64", "N1 | -0.82 0.52 0.45 | -0.07 0.02 -0.09 | 0.04 0.07 | -2.35 -2.42", "N2 | -0.59 1.95 -1.66 | -0.01 0.01 -0.04 | 0.00 0.00 | -2.42 -2.42", "N3 | -1.94 -0.41 -1.65 | -0.02 -0.01 -0.05 | 0.00 0.00 | -2.42 -2.42", "N4 | 1.05 -2.60 0.73 | 0.02 0.01 0.01 | 0.00 0.04 | -2.30 -2.37", "N5 | 2.76 0.43 0.75 | 0.03 -0.02 -0.01 | 0.02 0.03 | -2.32 -2.37", "N6 | 1.07 -0.59 3.30 | 0.03 -0.02 0.07 | 0.04 0.07 | -2.39 -2.44", "Al1 | -0.57 2.18 1.34 | 0.04 -0.06 0.04 | 0.01 0.10 | 2.48 2.45", "Al2 | -0.48 0.30 3.84 | 0.03 -0.01 -0.05 | 0.04 0.10 | 2.48 2.47", "N7 | -2.11 3.07 0.79 | 0.02 -0.01 0.02 | 0.00 0.00 | -2.48 -2.48", "Al3 | 1.06 -2.37 3.86 | 0.01 0.00 0.00 | 0.01 0.03 | 2.48 2.48", "N8 | -0.51 0.33 5.75 | 0.00 0.00 -0.01 | 0.00 0.00 | -2.48 -2.48"]}, "curves_in_HSE06": {"columns": "x | Q in u½Å | the cell's energy in eV above its own minimum, of B_Al–Zr_Al(0) | of B_Al–Zr_Al(-1). Brackets mark a point that the curve leaves out, as one charge's electrons are changing their state there or before it, and a dash one that wasn't obtained.", "points": ["-2.00 | -3.59 | 2.595 | –", "-1.47 | -2.64 | 1.400 | –", "-0.97 | -1.74 | 0.603 | (1.737)", "-0.47 | -0.85 | 0.144 | 1.101", "0.00 | 0.00 | 0.000 | 0.527", "0.25 | 0.45 | 0.039 | 0.303", "0.50 | 0.90 | 0.155 | 0.137", "0.75 | 1.35 | 0.343 | 0.035", "1.00 | 1.80 | 0.601 | 0.000", "1.50 | 2.70 | 1.321 | 0.149", "2.00 | 3.59 | 2.329 | 0.609", "2.51 | 4.50 | 3.657 | 1.406", "3.03 | 5.44 | 5.381 | 2.603"]}, "host_crystal": {"primitive_cell_Å": ["3.1071 0.0000 0.0000", "-1.5536 2.6908 0.0000", "0.0000 0.0000 4.9789"], "supercell_matrix": [[-4, 0, 0], [1, -2, 2], [2, 5, 0]], "nearest_image_Å": 12.4, "means_over_directions_in_r²SCAN": {"optical_permittivity": 4.24, "static_permittivity": 8.23, "mean_longitudinal_optical_phonon_meV": 113}, "masses_of_one_band_and_valley_in_HSE06": {"electron": {"density_of_states": 0.3, "harmonic_mean": 0.3}, "hole": {"density_of_states": 1.6, "harmonic_mean": 0.64}}}, "run_times": ["HSE06 relaxation and search for lower electronic states in our DFT code, 3 runs (160 atoms): 28 to 45 s each on one H100.", "HSE06 in our DFT code: both charges' relaxations, the points of both curves, and the searches for lower electronic states (160 atoms): 187 s on one H100.", "HSE06 relaxation of the perfect supercell, and band edges in the primitive cell, in our DFT code (160 atoms): 16 s on one H200.", "HSE06 electron–phonon couplings with the band edges in our DFT code (160 atoms): 106 s on one H100.", "DD-r²SCAN in our DFT code: both charges' relaxations, the points of both curves, and the searches for lower electronic states (160 atoms): 274 s on one H100.", "DD-r²SCAN relaxation of the perfect supercell, and band edges in the primitive cell, in our DFT code (160 atoms): 17 s on one H200.", "HISS in our DFT code: both charges' relaxations, the points of both curves, and the searches for lower electronic states (160 atoms): 260 s on one H100.", "HISS relaxation of the perfect supercell, and band edges in the primitive cell, in our DFT code (160 atoms): 34 s on one H200.", "r²SCAN in our DFT code: both charges' relaxations, the points of both curves, and the searches for lower electronic states (160 atoms): 843 s on 32 vCPUs (Intel Xeon Platinum 8488C).", "r²SCAN relaxation of the perfect supercell, and band edges in the primitive cell, in our DFT code (160 atoms): 12 s on one H200."]}